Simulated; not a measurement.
{"material": "amorphous SiO₂/largely crystalline HfO₂ with an oxide layer of 75% Zr and 25% Nd", "family": "dipole layers between amorphous silica and largely crystalline hafnia", "design": {"dopant": "Zr", "codopant": "Nd", "share": 25}, "added_cations_1e14_per_cm2": {"Nd": 1.81, "Zr": 5.44}, "method": "Learned potentials made this structure. NEP89 quenched the two films, and PET-MAD relaxed them, and then, with every mass set to 25 u, melted the middle of the stack at 5000 K, held it at 3200 K for 4.5 ps, cooled it to 1400 K in 9 ps and then to 100 K, and relaxed it. r²SCAN in our DFT code at 500 eV (PAW, Γ point, dipole correction) then relaxed it for up to 12 steps, towards 0.12 eV/Å. Atoms tagged 0 stayed where the potentials put them, and those tagged 2 moved as one body. The undoped stacks' and crystalline oxides' values were calculated beforehand in our DFT code, with the same PAW files. A threshold shift is the vacuum step of a blank, which is the same stack with a layer of HfO₂, less this stack's. The learned potential is poor for open 4f shells, so it melted La in place of Nd, and only the DFT relaxation tells the two apart. There Nd is trivalent, with its 4f electrons held in the core, so their levels are left out of the gap.", "check_against_measurements": "This method missed its check: for six elements, differences between mean shifts were 0.32 V off, where 0.25 was allowed and predicting no change gives 0.44. That supports a large change's direction, and not its size. The other quantities are unchecked. No measured shift was compared for Nd. No measured shift was compared for Zr.", "limits": "There is no silicon channel, gate metal or fixed charge, and the layer was put at the interface by hand. The potentials have no explicit long-range electrostatics. PET-MAD's energies favour large dipoles more than r²SCAN's do, so it probably exaggerates differences between layers. The slab's free faces can set its gap. The melt's height is fixed by an assumed volume for each oxide, which the added thickness mostly repeats.", "note": "This is one small glass. Its step scatters from glass to glass by 0.6 to 1.2 V, depending on the layer, so only the mean of many is a prediction. A state's shares are as our DFT code divides it among the atoms, and another division would give other shares.", "caution": "Some of these results are doubtful; see the notes after them.", "zero_of_the_shifts": "The blank only adds HfO₂ to HfO₂, which should shift nothing, yet its vacuum step lies 0.26 ± 0.05 V from that of the stack with no layer, for an unknown cause. So the zero of these shifts is unsure by about that much, and those from the blank were mostly more negative than the measured ones. This layer's mean shift is negative from the blank and positive from the stack with no layer, so the calculation doesn't show which way it moves a threshold.", "threshold_shift_of_all_cells_V": {"mean": -0.208, "standard_error": 0.073, "cells": 128, "mean_from_the_stack_with_no_layer": 0.056}, "r2SCAN": {"vacuum_step_hafnia_less_silica_eV": -2.154, "slab_gap_eV": 4.062, "highest_filled_state_shares": {"O": 0.95, "Si": 0.03, "Hf": 0.0, "Zr": 0.01, "Nd": 0.01}, "lowest_empty_state_shares": {"O": 0.4, "Si": 0.0, "Hf": 0.59, "Zr": 0.01, "Nd": 0.0}, "threshold_shift_V": 0.536, "largest_force_left_eV_per_angstrom": 0.107, "dopants": {"Nd": {"effective_coordination_number": 5.5, "oxygen_bond_angstrom": 2.401, "share_of_its_oxygens_on_Si": 0.58, "share_of_its_oxygens_on_Hf": 0.25}, "Zr": {"effective_coordination_number": 5.72, "oxygen_bond_angstrom": 2.103, "share_of_its_oxygens_on_Si": 0.35, "share_of_its_oxygens_on_Hf": 0.54}}, "Si_O_Si_bridges": 42, "oxygens_on_one_Si": 12, "O_O_bonds": 0}, "structure_from_the_learned_potentials": {"cell_angstrom": [10.5, 10.5, 29.0], "elements": "O O O O O O Si Si O Si Si O Si Si O O O Si O O O O O Si O Si O O O O O O Si O O Si Si Si O Si O O O O Si O O O Si O O Si Si Si O Si O O O Si O Si O O O Si O O O Si O O O Hf O Hf O O Hf O O O O O Hf Hf O O O O O O Hf O Hf O O O O Hf O O O O O O Hf Hf Hf Hf O O Hf O O O Hf Hf O O O Hf O O O Hf Hf Hf O Hf O O O Hf Hf O O Hf O O O O O Hf Zr O O Zr Zr Zr O Zr O O O Zr O O O O O O O O Nd O Nd", "tags": "01001011010111000000111110000110010111011001010100001110001000111111111121122112221212221211211211112221111212112222212221212222212112111211211111111111111111111111111", "positions_angstrom": [[6.141, 8.973, 7.301], [10.217, 3.381, 11.967], [9.391, 1.949, 9.06], [10.166, 5.298, 6.254], [1.036, 7.787, 9.848], [6.963, 2.756, 8.413], [8.332, 3.205, 9.216], [5.029, 9.88, 13.066], [1.742, 6.793, 5.482], [4.952, 8.656, 10.22], [8.683, 5.002, 6.861], [9.648, 9.166, 14.185], [8.635, 3.77, 12.264], [3.177, 8.808, 15.25], [5.403, 3.307, 6.455], [3.148, 7.397, 7.659], [1.824, 9.548, 7.984], [3.17, 6.574, 6.255], [3.683, 3.306, 8.433], [4.172, 9.455, 9.05], [6.583, 8.594, 10.172], [8.43, 5.273, 12.881], [9.055, 7.564, 10.617], [3.47, 3.448, 10.109], [4.469, 7.104, 10.206], [0.199, 6.823, 6.005], [8.494, 9.266, 6.577], [4.538, 7.1, 5.526], [6.724, 8.22, 5.005], [1.928, 1.728, 13.155], [1.566, 4.527, 13.329], [7.877, 6.436, 6.639], [0.592, 8.653, 8.571], [1.994, 3.957, 10.605], [10.077, 9.801, 9.054], [9.039, 0.412, 9.593], [0.104, 7.325, 11.073], [7.475, 7.444, 10.876], [7.638, 0.006, 8.815], [7.321, 6.31, 13.517], [4.952, 8.101, 18.365], [3.407, 5.007, 6.506], [8.854, 4.558, 8.434], [0.326, 5.775, 11.335], [5.357, 8.448, 5.944], [7.238, 7.547, 12.477], [4.016, 9.436, 6.286], [3.695, 2.123, 11.049], [8.147, 7.855, 5.795], [7.968, 3.675, 6.175], [6.979, 1.038, 6.467], [7.304, 10.127, 7.288], [3.482, 2.022, 12.679], [5.316, 5.753, 9.903], [1.739, 9.169, 14.531], [4.506, 4.257, 7.422], [0.11, 7.644, 7.407], [5.345, 5.358, 8.335], [3.09, 7.3, 15.806], [3.329, 9.028, 7.734], [9.567, 7.525, 5.027], [6.842, 2.643, 6.803], [7.976, 3.513, 10.789], [0.584, 8.183, 12.357], [4.595, 9.366, 11.616], [0.475, 8.257, 13.979], [4.585, 4.518, 10.629], [3.513, 9.815, 16.492], [6.847, 6.028, 10.372], [1.01, 4.413, 11.833], [4.384, 8.908, 14.187], [4.428, 0.85, 13.271], [10.267, 3.571, 23.993], [3.275, 9.271, 18.636], [10.341, 5.259, 20.323], [10.265, 10.262, 22.467], [5.016, 9.144, 22.18], [6.706, 5.278, 20.264], [4.987, 6.676, 19.853], [5.015, 6.422, 21.981], [5.016, 3.892, 22.171], [6.764, 3.572, 23.99], [2.64, 4.615, 16.239], [8.515, 9.147, 22.175], [5.045, 1.514, 19.917], [6.766, 5.01, 22.461], [10.268, 6.378, 23.933], [10.263, 1.128, 23.944], [4.969, 0.19, 18.401], [1.515, 9.142, 22.176], [1.744, 7.926, 18.176], [4.985, 2.732, 18.008], [1.515, 7.67, 23.564], [3.311, 2.588, 20.007], [3.221, 4.015, 18.515], [8.516, 3.897, 22.179], [1.472, 10.473, 18.377], [3.256, 0.052, 20.298], [1.547, 5.383, 18.398], [6.674, 9.235, 18.529], [5.023, 1.171, 21.983], [8.516, 6.424, 21.978], [3.263, 8.818, 23.995], [8.604, 10.234, 18.364], [3.26, 5.266, 20.25], [3.246, 7.829, 20.186], [6.762, 4.056, 18.472], [1.516, 2.423, 23.569], [8.356, 6.711, 19.932], [5.015, 7.671, 23.567], [10.171, 7.786, 19.859], [6.831, 2.565, 19.877], [10.268, 5.008, 22.461], [3.266, 6.375, 23.937], [1.52, 6.419, 21.978], [10.264, 8.819, 23.992], [3.266, 10.256, 22.466], [10.382, 9.182, 18.438], [6.765, 6.378, 23.936], [6.766, 8.82, 23.993], [8.517, 1.176, 21.984], [1.482, 1.398, 19.847], [1.518, 3.89, 22.175], [10.278, 0.012, 20.306], [3.267, 3.569, 23.992], [3.267, 5.008, 22.462], [8.515, 7.674, 23.563], [5.017, 2.424, 23.566], [3.268, 1.127, 23.936], [8.553, 1.275, 19.761], [1.512, 1.17, 21.986], [7.809, 7.579, 18.008], [6.716, 7.864, 20.213], [6.766, 10.262, 22.468], [4.888, 1.052, 16.489], [10.179, 2.508, 20.024], [7.289, 4.554, 16.414], [8.516, 2.424, 23.57], [6.768, 0.053, 20.248], [8.511, 5.236, 18.543], [6.77, 1.129, 23.944], [10.487, 2.573, 15.126], [6.479, 9.794, 16.495], [1.538, 6.696, 19.929], [7.708, 9.445, 14.93], [0.484, 6.83, 14.703], [1.502, 2.834, 18.305], [1.414, 6.432, 16.478], [8.386, 2.612, 15.654], [10.311, 4.021, 18.608], [8.241, 2.776, 13.489], [8.655, 6.294, 16.62], [6.602, 9.985, 13.43], [9.066, 0.436, 11.196], [5.95, 5.587, 13.785], [1.873, 3.181, 14.822], [5.009, 5.24, 18.297], [3.378, 2.085, 15.859], [8.591, 2.663, 17.912], [10.2, 4.986, 16.637], [8.6, 0.697, 15.278], [3.857, 3.332, 13.549], [7.811, 7.121, 14.909], [6.321, 2.164, 15.677], [10.083, 0.963, 13.139], [10.107, 7.775, 16.948], [5.009, 4.305, 15.282]]}, "structure_after_r2SCAN": {"cell_angstrom": [10.5, 10.5, 29.0], "elements": "O O O O O O Si Si O Si Si O Si Si O O O Si O O O O O Si O Si O O O O O O Si O O Si Si Si O Si O O O O Si O O O Si O O Si Si Si O Si O O O Si O Si O O O Si O O O Si O O O Hf O Hf O O Hf O O O O O Hf Hf O O O O O O Hf O Hf O O O O Hf O O O O O O Hf Hf Hf Hf O O Hf O O O Hf Hf O O O Hf O O O Hf Hf Hf O Hf O O O Hf Hf O O Hf O O O O O Hf Zr O O Zr Zr Zr O Zr O O O Zr O O O O O O O O Nd O Nd", "tags": "01001011010111000000111110000110010111011001010100001110001000111111111121122112221212221211211211112221111212112222212221212222212112111211211111111111111111111111111", "positions_angstrom": [[6.141, 8.973, 7.301], [10.221, 3.242, 11.906], [9.391, 1.949, 9.06], [10.166, 5.298, 6.254], [1.069, 7.711, 9.776], [6.963, 2.756, 8.413], [8.335, 3.196, 9.19], [5.049, 9.749, 12.972], [1.742, 6.793, 5.482], [4.97, 8.598, 10.154], [8.683, 5.002, 6.861], [9.707, 9.069, 14.082], [8.65, 3.653, 12.195], [3.228, 8.541, 15.016], [5.403, 3.307, 6.455], [3.148, 7.397, 7.659], [1.824, 9.548, 7.984], [3.17, 6.574, 6.255], [3.683, 3.306, 8.433], [4.172, 9.455, 9.05], [6.599, 8.503, 10.084], [8.464, 5.144, 12.847], [9.064, 7.41, 10.443], [3.502, 3.344, 10.102], [4.461, 7.057, 10.203], [0.199, 6.823, 6.005], [8.494, 9.266, 6.577], [4.538, 7.1, 5.526], [6.724, 8.22, 5.005], [1.901, 1.557, 13.036], [1.553, 4.392, 13.276], [7.877, 6.436, 6.639], [0.592, 8.653, 8.571], [2.009, 3.78, 10.594], [10.077, 9.801, 9.054], [9.033, 0.41, 9.584], [0.101, 7.169, 10.93], [7.495, 7.355, 10.773], [7.638, 0.006, 8.815], [7.306, 6.176, 13.379], [4.924, 7.863, 18.086], [3.407, 5.007, 6.506], [8.854, 4.558, 8.434], [0.336, 5.625, 11.214], [5.357, 8.448, 5.944], [7.324, 7.468, 12.391], [4.016, 9.436, 6.286], [3.77, 1.991, 11.011], [8.147, 7.855, 5.795], [7.968, 3.675, 6.175], [6.979, 1.038, 6.467], [7.304, 10.127, 7.288], [3.472, 1.838, 12.62], [5.289, 5.692, 9.913], [1.814, 8.952, 14.293], [4.506, 4.257, 7.422], [0.11, 7.644, 7.407], [5.345, 5.358, 8.335], [3.099, 7.04, 15.573], [3.329, 9.028, 7.734], [9.567, 7.525, 5.027], [6.842, 2.643, 6.803], [7.951, 3.477, 10.749], [0.522, 8.053, 12.204], [4.594, 9.359, 11.508], [0.483, 8.109, 13.812], [4.568, 4.452, 10.638], [3.513, 9.569, 16.246], [6.823, 5.931, 10.379], [1.007, 4.278, 11.777], [4.485, 8.635, 14.007], [4.346, 0.654, 13.342], [10.224, 3.312, 23.701], [3.254, 9.034, 18.357], [10.315, 5.007, 20.058], [10.223, 10.002, 22.176], [4.973, 8.884, 21.888], [6.66, 5.035, 19.98], [4.946, 6.431, 19.558], [4.972, 6.162, 21.689], [4.974, 3.632, 21.879], [6.721, 3.313, 23.699], [2.686, 4.415, 16.084], [8.473, 8.888, 21.883], [5.012, 1.277, 19.636], [6.723, 4.751, 22.169], [10.225, 6.118, 23.641], [10.221, 0.869, 23.653], [4.936, -0.036, 18.122], [1.472, 8.882, 21.884], [1.72, 7.698, 17.906], [4.992, 2.513, 17.784], [1.472, 7.41, 23.273], [3.261, 2.33, 19.709], [3.182, 3.772, 18.208], [8.474, 3.637, 21.887], [1.439, 10.242, 18.094], [3.223, -0.198, 20.018], [1.491, 5.15, 18.145], [6.634, 9.004, 18.247], [4.981, 0.911, 21.692], [8.473, 6.165, 21.686], [3.22, 8.558, 23.703], [8.574, 10.0, 18.091], [3.23, 5.013, 19.957], [3.215, 7.582, 19.907], [6.728, 3.814, 18.229], [1.473, 2.163, 23.278], [8.31, 6.494, 19.659], [4.972, 7.412, 23.276], [10.137, 7.543, 19.593], [6.804, 2.325, 19.645], [10.225, 4.749, 22.17], [3.224, 6.116, 23.645], [1.477, 6.16, 21.687], [10.221, 8.56, 23.7], [3.223, 9.997, 22.175], [10.35, 8.961, 18.183], [6.722, 6.119, 23.644], [6.723, 8.561, 23.702], [8.474, 0.917, 21.692], [1.451, 1.162, 19.554], [1.475, 3.63, 21.883], [10.245, -0.245, 20.023], [3.224, 3.31, 23.7], [3.224, 4.748, 22.17], [8.472, 7.415, 23.271], [4.974, 2.165, 23.274], [3.226, 0.868, 23.644], [8.511, 1.041, 19.485], [1.469, 0.91, 21.695], [7.768, 7.347, 17.759], [6.665, 7.622, 19.955], [6.723, 10.003, 22.177], [4.843, 0.855, 16.219], [10.145, 2.253, 19.754], [7.247, 4.348, 16.178], [8.473, 2.164, 23.278], [6.726, -0.195, 19.964], [8.49, 5.009, 18.292], [6.727, 0.87, 23.652], [10.456, 2.365, 14.986], [6.459, 9.581, 16.241], [1.498, 6.46, 19.653], [7.703, 9.245, 14.702], [0.455, 6.669, 14.505], [1.448, 2.604, 18.028], [1.399, 6.221, 16.244], [8.332, 2.424, 15.459], [10.271, 3.786, 18.351], [8.23, 2.618, 13.364], [8.639, 6.058, 16.388], [6.621, 9.922, 13.246], [9.039, 0.402, 11.176], [5.92, 5.466, 13.594], [1.839, 2.982, 14.719], [4.98, 5.015, 17.985], [3.284, 1.892, 15.786], [8.526, 2.443, 17.69], [10.188, 4.744, 16.379], [8.542, 0.521, 15.087], [3.824, 3.148, 13.484], [7.78, 6.975, 14.768], [6.24, 2.022, 15.442], [10.086, 0.842, 13.078], [10.078, 7.518, 16.738], [5.01, 4.176, 15.116]]}, "notes_on_the_results": {"known_limit": "Where our DFT code holds a lanthanide's 4f shell in the core, it uses pslibrary's PAW files with an added f projector. That projector was set by agreement with VASP, so a repeat in VASP isn't wholly independent. "}, "run_times": ["melt and quench of 2 cells with the learned potential PET-MAD, 64 runs (167 atoms): 2,151 to 5,577 s each on 4 vCPUs (AMD EPYC, Intel Xeon).", "r²SCAN relaxation in our DFT code, 128 runs (167 atoms): 138 to 775 s each on 16 vCPUs (AMD EPYC, Intel Xeon).", "HSE06 single point in our DFT code, 4 runs (167 atoms): 468 to 963 s each on 16 vCPUs (AMD EPYC, Intel Xeon)."]}